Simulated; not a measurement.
{"formula": "Mg2FePd9", "space_group": "P4/mmm", "property": "plasma frequency and Fermi velocity", "method": {"name": "r²SCAN", "program": "The DFT code and BoltzTraP2 26.3.1", "known_error": "In our tests on 28 metals, its plasma frequencies missed the measured ones by 13% in the median and were mostly too high, most of all in the magnets Fe and FeSn, at 1.7 and 2.6 times the measured."}, "notes": ["BoltzTraP2 interpolated the bands from 5066 irreducible k-points. The sums over the Fermi surface are at 300 K, without spin–orbit coupling. The plasma frequency is Drude's, unscreened. All electrons are taken to have one mean free path λ, which isn't calculated. Correlations that make electrons heavier are left out.", "These are the figures of the magnetic order that is given, and can change much with that order.", "The remaining notes are on the crystal's structure and ground state.", "r²SCAN puts the magnetic metals Cr, Fe and Co too low in energy beside many of their compounds, so one that has been made can seem unstable, most of all where that element is among its competing phases.", "r²SCAN can give a metal moments that are too large, or that the real one lacks, and can choose the wrong order."], "caution": "The crystal's structure or ground state is in some doubt; see the notes after the results.", "structure": {"cell": {"a": 3.912, "c": 11.696}, "sites": [["Mg", "2g", 0, 0, 0.3317], ["Fe", "1a", 0, 0, 0], ["Pd", "1c", 0.5, 0.5, 0], ["Pd", "2e", 0, 0.5, 0.5], ["Pd", "2h", 0.5, 0.5, 0.3293], ["Pd", "4i", 0, 0.5, 0.1595]], "relaxed_in": "r²SCAN", "starting_structure": "a calculated one from the Alexandria database"}, "values": {"plasma_frequency_eV": 4.77, "rms_fermi_velocity_1e5_m_per_s": 3.92, "resistivity_times_mean_free_path_1e-16_ohm_m2": 10.7, "lowest_plasma_frequency_eV": 4.26, "highest_plasma_frequency_eV": 5.01, "resistivity_times_mean_free_path_along_best_axis_1e-16_ohm_m2": 9.6, "resistivity_times_mean_free_path_along_worst_axis_1e-16_ohm_m2": 13.9, "spin_polarisation_of_current_percent": 29}, "ground_state": {"method": "r²SCAN", "program": "dft", "energy_above_hull_meV_per_atom": 11, "magnetic_order": "ferromagnetic", "kind_of_order_is_decided_in_this_method": false}, "notes_on_the_results": {"notes": ["The plasma frequency is 5.01 eV in the ab plane and 4.26 along c, with a root mean square of 4.77.", "The resistivity times λ is 9.60 × 10⁻¹⁶ Ω m² in the ab plane and 13.9 along c, with a harmonic mean of 10.7.", "The mean plasma frequency is 3.84 eV for the majority spin and 2.83 eV for the minority spin, which add in squares. In these sums the two spins have 0.29 and 0.55 states per eV and atom, with root-mean-square velocities of 5.35 and 2.88 × 10⁵ m/s. With one relaxation time, the current's spin polarisation is 29%, in favour of the majority spin.", "The remaining notes are on the crystal's structure and ground state.", "The magnetic order is undecided, since the lowest states are too close to rank with confidence."]}, "run_times": {"this_property": ["r²SCAN single point with band energies, 29 runs (12 atoms, 648 k-points, spin-polarised): from 20 s (bands at 56 k-points) to 58 s (bands at 320 k-points) on 16 vCPUs (AMD EPYC), summing to 18 min.", "BoltzTraP2, band interpolation and Boltzmann transport, 5 runs (12 atoms, 21 bands): from 13 s (56 irreducible k-points) to 41 s (1,836 irreducible k-points) on 4 vCPUs (AMD EPYC), summing to 2.0 min.", "BoltzTraP2, band interpolation and Boltzmann transport (12 atoms, 21 bands, 5,066 irreducible k-points): 4.7 min on 32 vCPUs (AMD EPYC).", "Together these used 7.3 vCPU-hours."]}}